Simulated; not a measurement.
{"formula": "ZrMoO4", "space_group": "I4_1/amd", "property": "magnetic ordering temperature, exchange couplings and magnons", "method": {"name": "r²SCAN+U (U = 2.7 eV on Mo) fit to collinear orders' energies, with a classical Monte Carlo", "program": "The DFT code and UppASD 6.0.2", "known_error": "On oxides and fluorides with a U it was mostly too low, and came within a quarter of the measured ordering temperature for 7 of 9 in our first test but only 1 of 11 in a second, where it gave 0.1 to 2 times the measured one, and it was far too high for a ferromagnetic iodide."}, "notes": ["These values belong to the calculated collinear order, which may well not be the real one, and another order would have others.", "The couplings are from the energies of collinear orders, with the relaxed crystal held. 12 runs were made, in cells of up to 24 atoms. The k-meshes have 48 to 75 points.", "The model leaves out anisotropy, which can hold a collinear order against a small gain.", "The Curie–Weiss temperature is much rougher than an ordering temperature, and can have the wrong sign where couplings compete.", "A coupling's neighbours are the number of such pairs that an atom of its first site has, on average.", "With the same couplings, quantum spins S would have mean-field and Curie–Weiss temperatures (S + 1)/S times as large as these classical ones.", "With a U the couplings and magnons may still be too strong. Classical spins order too low, which can hide that in the temperature.", "The remaining notes are on the crystal's structure and ground state.", "The gap in r²SCAN+U may be too narrow, but a U on Mo or W can also open a gap in a crystal that is really a metal.", "r²SCAN+U can choose the wrong magnetic order, or give one to a crystal that really has none."], "caution": "Some of these results are doubtful; see the notes after them.", "structure": {"origin_choice": 2, "cell": {"a": 5.018, "c": 10.034}, "sites": [["Zr", "4a", 0, 0.75, 0.125], ["Mo", "4b", 0, 0.25, 0.375], ["O", "16f", 0.2562, 0, 0]], "relaxed_in": "r²SCAN+U (U = 2.7 eV on Mo)", "starting_structure": "a calculated one from the Alexandria database"}, "values": {"curie_temperature_K": null, "mean_field_temperature_K": null, "curie_weiss_temperature_K": 50, "model_keeps_the_order": false, "magnon_bandwidth_meV": null, "mean_spins_with_what_they_induce_μB": {"Mo": 2.0}, "chief_couplings": [{"pair": "Mo–Mo", "distance_Å": 3.55, "neighbours": 4, "J_meV": 4.59}, {"pair": "Mo–Mo", "distance_Å": 5.02, "neighbours": 4, "J_meV": -0.92}, {"pair": "Mo–Mo", "distance_Å": 6.15, "neighbours": 16, "J_meV": -0.07}, {"pair": "Mo–Mo", "distance_Å": 7.1, "neighbours": 4, "J_meV": -0.15}]}, "ground_state": {"method": "r²SCAN+U", "program": "dft", "energy_above_hull_meV_per_atom": 46, "magnetic_order": "ferromagnetic"}, "notes_on_the_results": {"notes": ["They are fitted to E = −Σ J e·e over pairs of unit vectors, so a positive J favours parallel spins. There are 5 couplings, out to 7.1 Å, which take in those of longer bonds. The fit misses the energies by 0.00 meV per spin, where those energies span 18 meV per spin.", "All of one atom's couplings add up to: Mo +12.9 meV.", "Cooled in UppASD, the model ends in a spiral or canted state, 0.17 meV per spin below this order. That gain is 2.5% of the cooled state's energy. In that state the Mo–Mo pairs at 3.55 Å that are parallel in this order have a mean cosine of +0.88, and the Mo–Mo pairs at 5.02 Å that are parallel in this order have a mean cosine of +0.55.", "In a classical Monte Carlo (UppASD) the cooled state orders at 16 K, against 51 K in mean field. Since that state isn't the collinear order that was calculated, neither of its temperatures is given as a value. In one direction the order has next to no stiffness, so the Monte Carlo's figure depends much on the shape of the sample that was simulated, and isn't given as a value.", "The remaining notes are on the crystal's structure and ground state.", "The gap depends on the magnetic order: on the k-points of the final runs in r²SCAN+U, an order with opposed spins at +1.4 meV per Mo has a gap about 0.4 eV wider than the given order's."]}, "run_times": {"this_property": ["r²SCAN+U single point, 6 runs (spin-polarised): from 8 s (12 atoms, 75 k-points) to 36 s (24 atoms, 48 k-points) on 4 vCPUs (AMD EPYC), summing to 2.1 min.", "r²SCAN+U single point, 6 runs (24 atoms, spin-polarised): from 7 s (75 k-points) to 15 s (50 k-points) on 16 vCPUs (AMD EPYC), summing to 64 s.", "UppASD, classical Heisenberg Monte Carlo temperature scan with the model's ground state (2 spins and 28 couplings per cell, supercells of some thousands of spins): 28 s on 16 vCPUs (AMD EPYC).", "Together these used 33 vCPU-minutes."]}}